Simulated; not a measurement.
{"formula": "Rb2PbCuF6", "space_group": "I4/m", "property": "refractive index and optical absorption", "method": {"name": "r²SCAN by independent particles, moved to HSE06's gap, without excitons, local fields, phonons or spin–orbit coupling", "program": "dft", "known_error": "We have no test on magnets, and in our tests on 54 other crystals with direct gaps over 1.2 eV, it missed the refractive index measured below the gap by 3% on average."}, "notes": ["The onsets share the error of HSE06's gap. In our tests on 44 magnetic insulators of 3d metals, HSE06 missed the measured gap, mostly an edge of absorption, by 0.7 eV on average, and was usually too wide.", "The remaining notes are on the crystal's structure and ground state.", "r²SCAN can choose the wrong magnetic order, or give one to a crystal that really has none."], "caution": "Some of these results are doubtful; see the notes after them.", "values": {"refractive_index_at_long_wavelengths": 1.59, "electronic_permittivity": 2.52, "refractive_index_at_589_nm": 1.61, "refractive_index_at_589_nm_by_polarisation": {"across c": 1.63, "along c": 1.57}, "birefringence_at_long_wavelengths": 0.044, "birefringence_at_589_nm": 0.056, "abbe_number": 35, "onset_of_direct_absorption_at_1_per_μm_eV": 3.86, "onset_above_band_gap_eV": 0.07, "onset_of_direct_absorption_at_10_per_μm_eV": 4.63, "direct_absorption_at_589_nm_per_μm": 0, "efficiency_of_an_ideal_solar_cell_0.5_μm_thick_by_direct_absorption_percent": 0.2}, "structure": {"cell": {"a": 6.033, "c": 9.469}, "sites": [["Rb", "4d", 0, 0.5, 0.25], ["Pb", "2a", 0, 0, 0], ["Cu", "2b", 0, 0, 0.5], ["F", "4e", 0, 0, 0.2525], ["F", "8h", 0.231, 0.3294, 0]], "relaxed_in": "r²SCAN", "starting_structure": "a calculated one from the Open Quantum Materials Database"}, "ground_state": {"method": "r²SCAN", "program": "dft", "energy_above_hull_meV_per_atom": 39, "magnetic_order": "antiferromagnetic"}, "notes_on_the_results": {"notes": ["Every transition is moved up by 2.62 eV, which makes the least direct gap 3.81 eV, as in HSE06. That is also its band gap, to within 0.02 eV.", "The transition across r²SCAN's least direct gap is forbidden or nearly so: its Kane energy 2|p|²/m is under 0.01 eV. No transition at that point up to 3.0 eV higher has a mean Kane energy of 1 eV.", "Some polarisation reaches 1 per μm at 3.84 eV, but from 6.56 to 6.81 eV none does, and only at 6.86 eV do they all. By axis, it is first reached at 3.85 eV across c and 4.05 eV along c. In between, the strongest absorption falls back to 0.00 per μm, at 4.38 eV.", "Up to 11 eV, the mean ε₂, smoothed by 0.1 eV, has 7 peaks, of which the lowest in energy and the most prominent are 0.42 at 4.1 eV, 0.95 at 4.8 eV, 2.2 at 8.2 eV and 2.7 at 8.8 eV.", "The shift exceeds the gap that it corrects, so the strength of the absorption near the edge is uncertain. Where that absorption is strong, the index is uncertain too, even at long wavelengths. In a magnet one shift for all transitions is crude, and those within an ion's own shell, which colour many such crystals, are missing. If p, d or f levels of Pb form a band edge, spin–orbit coupling mixes them, which can brighten a weak or forbidden transition, though not one that parity forbids, and can shrink the spread between polarisations.", "The order of its spins splits polarisations that the given structure makes alike, so the spread of the onsets is unsure, and the birefringence may owe something to that order.", "A weaker band lies below the main absorption, and the onset at 1 per μm may be either's.", "The remaining notes are on the crystal's structure and ground state.", "Without a U, the gap in r²SCAN of a compound with moments on an open d shell can be several times too narrow."]}, "run_times": {"this_property": ["HSE06 single point with band energies (20 atoms, 24 k-points, bands at 5 k-points, spin-polarised): 30 s on 16 vCPUs (AMD EPYC).", "r²SCAN single point with independent-particle optics (20 atoms, 108 k-points, 163 bands, k·p interpolation between the k-points, spin-polarised): 2.6 min on 16 vCPUs (Intel Xeon).", "r²SCAN single point with independent-particle optics (20 atoms, 108 k-points, 1 k-point for the optics, 28 empty bands, spin-polarised): 71 s on 16 vCPUs (Intel Xeon).", "Together these used 68 vCPU-minutes."]}}